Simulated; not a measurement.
{"formula": "Y2MgGa3", "space_group": "Fmmm", "property": "optical response and colour of a metal", "method": {"name": "r²SCAN", "program": "dft", "known_error": "In our tests on 21 metals, its reflectance near 633 nm missed the measured one by 4 percentage points in the median, but by 19 to 28 in copper, TiN and AuAl₂, and in an earlier test by 38 in VN."}, "notes": ["The spectrum is that of independent particles, without local fields or spin–orbit coupling. The free electrons' damping isn't calculated, but taken as 0.1 eV. The transitions between bands are smeared by 0.1 eV, and their lifetimes, which would smooth peaks and dips, are left out.", "A reflectance is a flat surface's at normal incidence, and the colour is that of its mirror reflection in daylight. They and ε are means over polarisations. The film is free-standing and has that mean ε, and the sunlight is AM1.5G. The sphere is far smaller than the wavelength, and a value for a range is a mean over photon energy.", "The lowest plasmon is taken as the first energy at which ε₁ rises through zero with an ε₂ under 2, or under 5 if that zero is sharp. The strongest peak of energy loss can lie far higher. Over 8 eV ε₁ often grazes zero, so the plasmon can be many eV wide, and another zero could have counted. Its energy hasn't been tested against measurement."], "values": {"unscreened_plasma_energy_of_free_electrons_eV": 3.44, "least_unscreened_plasma_energy_over_polarisations_eV": 3.09, "polarisation_of_plasmon_and_onset": "along b", "lowest_plasmon_eV": 13.54, "interband_onset_eV": null, "reflectance_percent": {"450 nm": 54, "550 nm": 53, "633 nm": 52, "650 nm": 51}, "permittivity_at_633_nm": {"ε1": 5.5, "ε2": 22}, "interband_ε2": {"0.5 eV": 52, "0.75 eV": 34, "1 eV": 26, "1.25 eV": 23, "1.5 eV": 17, "2 eV": 22, "3 eV": 15, "5 eV": 7.8}, "colour_CIELAB": {"L*": 78, "a*": 0, "b*": -1, "C*": 1}, "sunlight_absorbed_by_an_opaque_piece_percent": 45, "daylight_through_a_10_nm_film_percent": 21, "width_of_hyperbolic_range_eV": 0.0, "absorption_of_a_small_sphere_in_water_um2_per_um3": {"400 to 700 nm": 13, "700 to 1350 nm": 5.9}, "mean_interband_ε2_from_800_to_2500_nm": 29}, "structure": {"cell": {"a": 7.249, "b": 9.019, "c": 15.562}, "sites": [["Y", "8f", 0.25, 0.25, 0.25], ["Y", "8g", 0.2456, 0, 0], ["Mg", "8i", 0, 0, 0.3329], ["Ga", "8i", 0, 0, 0.1638], ["Ga", "16m", 0, 0.2462, 0.082]], "relaxed_in": "r²SCAN", "starting_structure": "a calculated one from the Alexandria database"}, "ground_state": {"method": "r²SCAN", "program": "dft", "energy_above_hull_meV_per_atom": 83, "magnetic_order": "none"}, "notes_on_the_results": {"notes": ["The free electrons' plasma energy is 3.44 eV (3.1 along a, 3.8 along b and 3.4 along c). The plasmon is given for light polarised along b, where the crystal conducts best. That polarisation's ε₁ first rises through zero at 0.95 eV, but with an ε₂ of 18 that is too damped to count as a plasmon. The lowest zero that is sharp, or has little loss, is the plasmon at 13.54 eV.", "Up to 8 eV, the mean ε₂ of the transitions between bands has a local peak of 22 at 2.0 eV. For light polarised along b, the ε₂ of the transitions between bands is already over 1 at 0.3 eV, the lowest energy that is looked at, so no onset is given. A clear window, in which it stays under 1 just above the plasmon, is looked for only where the plasmon lies under 5 eV.", "At 633 nm, depending on the polarisation, it reflects 58% along a, 48% along b and 49% along c, a contrast of 9 points by the unrounded values.", "The absorption of a small sphere of it in water has no strong, clear peak between 0.5 and 5 eV, but rises to 64 μm² per μm³ by 5 eV. The sphere's plasmon needs ε₁ near −3.5 and a small ε₂.", "From 2.03 eV to 3.24 eV, ε₁ is negative for one polarisation and positive for another, and that is the widest of several such stretches. But to count as hyperbolic it has to be larger in size than ε₂ in both, and no such range is 0.05 eV wide. Within that stretch it comes nearest at 2.42 eV, where ε is −6.2 + 21i along a, 5.4 + 20i along b and 5.7 + 19i along c."]}, "run_times": {"this_property": ["r²SCAN single point with independent-particle optics (12 atoms, 256 k-points, 165 bands, k·p interpolation between the k-points): 2.8 min on 4 vCPUs (AMD EPYC)."]}}